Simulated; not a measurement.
{"formula": "RbLiU2S5", "space_group": "I4/mcm", "property": "orbital make-up of the electronic states", "method": {"name": "r²SCAN, with Löwdin's projections of the states", "program": "our DFT code", "known_error": "In our tests on 61 crystals, our DFT code and VASP agreed within 0.05 eV on a centre and 1 point on a share nine times in ten, but another choice of orbitals often changes a share by 10 to 60% of itself, and typically moves a centre by 0.1 eV, or by 0.3 for an early metal's d and 0.7 for a metal's p."}, "notes": ["Our DFT code projects the states on free atoms' orbitals, made orthogonal by Löwdin's method, and our own script averages over energy, so counts and shares are approximate.", "A shell's centre is the mean energy of the middle 80% of its filled states, over all its element's atoms, and its marks are the means around their 10% and 90% points. Its count includes its share of the bonds, so a formally empty shell has one too.", "Energies are from the valence-band top, and states are counted down to −12 eV, or −17 for Rb 4p, U 6d and S 3p. A shell may have gaps between its marks, so its centre is a mean and needn't be a level. Weight in a distant band can pull a mark far out, and the centre too.", "In reality the 5f states of U are much changed by spin–orbit coupling and by correlation, which are left out, so their figures are only a rough guide.", "The shares of the highest filled and the lowest empty state are means over any states that are degenerate with them. Those within 0.3 eV can differ, since a flatter band nearby can outweigh that state.", "The rest of the states lies in shells that aren't named, such as most elements' outer s, or in no orbital, as between the atoms. Most metals' empty p shells aren't projected on, so their neighbours' counts and shares take in part of that weight.", "The d shell of U is wide enough to take in part of the neighbours' states, so its weight in the filled states can be too high.", "These states are calculated without spin–orbit coupling, which would split Rb 4p.", "The remaining notes are on the crystal's structure and ground state.", "A partly filled 5f shell has several states in r²SCAN, and a calculation can end in one that is up to 0.1 eV per atom above the lowest, with another gap and another ranking of the magnetic orders.", "The ground state's moments on uranium are the spins alone, without the orbital moments that spin–orbit coupling brings. The real moments on uranium, and their order, may be quite different, or they may vanish.", "r²SCAN puts the filled 5f levels of uranium too high and the empty ones too low, so the real gap may be much wider than r²SCAN's.", "With spin–orbit coupling a gap in r²SCAN is usually too narrow, so it needn't be nearer the real one than the gap without.", "r²SCAN can choose the wrong magnetic order, or give one to a crystal that really has none."], "caution": "The crystal's structure or ground state is in some doubt; see the notes after the results.", "structure": {"cell": {"a": 7.691, "c": 14.122}, "sites": [["Rb", "4a", 0, 0, 0.25], ["Li", "4b", 0, 0.5, 0.25], ["U", "8h", 0.1644, 0.6644, 0], ["S", "4c", 0, 0, 0], ["S", "16l", 0.1429, 0.6429, 0.3794]], "relaxed_in": "r²SCAN", "starting_structure": "a calculated one from the Alexandria database"}, "values": {"filled_shells": {"Rb 4p": {"electrons_per_atom": 6.0, "centre_eV": -10.69, "lower_mark_eV": -10.8, "upper_mark_eV": -10.6}, "U 6d": {"electrons_per_atom": 2.3, "centre_eV": null, "lower_mark_eV": null, "upper_mark_eV": -1.8}, "U 5f": {"electrons_per_atom": 2.8, "centre_eV": -0.81, "lower_mark_eV": -2.7, "upper_mark_eV": -0.2}, "S 3p": {"electrons_per_atom": 4.6, "centre_eV": -2.69, "lower_mark_eV": -4.3, "upper_mark_eV": -1.2}}, "shares_within_0.3_eV_of_the_valence_band_top_percent": {"U 5f": 85, "S 3p": 11, "U 6d": 3, "the rest": 1}, "shares_within_0.3_eV_of_the_conduction_band_bottom_percent": {"U 5f": 86, "S 3p": 8, "U 6d": 4, "the rest": 2}, "shares_of_the_highest_filled_state_percent": {"U 5f": 79, "S 3p": 19, "U 6d": 1, "the rest": 1}, "shares_of_the_lowest_empty_state_percent": {"U 5f": 88, "U 6d": 6, "S 3p": 3, "the rest": 3}}, "ground_state": {"method": "r²SCAN", "program": "our DFT code", "energy_above_hull_meV_per_atom": 8, "magnetic_order": "antiferromagnetic"}, "notes_on_the_results": {"notes": ["Part of U 6d lies far down, among the s bands, which pull its lower mark down to −12.4 eV, and can pull its centre too, which comes out at −4.84 eV, so neither is given as a value.", "The highest energy at which Rb 4p holds most of the states is −10.55 eV, and the next band begins 5.50 eV above that.", "The remaining notes are on the crystal's structure and ground state.", "The ground state's band edges weren't searched for again with spin–orbit coupling, so its gap with that may be too wide."]}, "run_times": {"this_property": ["Our DFT code, r²SCAN single point with density of states (36 atoms, 48 k-points, 245-point k-mesh for the density of states, spin-polarised): 4.3 min on 16 vCPUs (Intel Xeon)."]}}